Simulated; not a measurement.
{"formula": "Ca3Au2", "space_group": "P4/mbm", "property": "plasma frequency and Fermi velocity", "method": {"name": "r²SCAN", "program": "The DFT code and BoltzTraP2 26.3.1", "known_error": "In our tests on 28 metals, its plasma frequencies missed the measured ones by 13% in the median and were mostly too high, most of all in the magnets Fe and FeSn, at 1.7 and 2.6 times the measured."}, "notes": ["BoltzTraP2 interpolated the bands from 532 irreducible k-points. The sums over the Fermi surface are at 300 K, without spin–orbit coupling. The plasma frequency is Drude's, unscreened. All electrons are taken to have one mean free path λ, which isn't calculated. Correlations that make electrons heavier are left out."], "caution": "The crystal's structure or ground state is in some doubt; see the notes after the results.", "values": {"plasma_frequency_eV": 3.64, "rms_fermi_velocity_1e5_m_per_s": 4.56, "resistivity_times_mean_free_path_1e-16_ohm_m2": 18.2, "lowest_plasma_frequency_eV": 3.38, "highest_plasma_frequency_eV": 4.12, "resistivity_times_mean_free_path_along_best_axis_1e-16_ohm_m2": 14.2, "resistivity_times_mean_free_path_along_worst_axis_1e-16_ohm_m2": 21.1}, "structure": {"cell": {"a": 7.961, "c": 4.257}, "sites": [["Ca", "2a", 0, 0, 0], ["Ca", "4h", 0.1601, 0.6601, 0.5], ["Au", "4g", 0.3662, 0.8662, 0]], "relaxed_in": "r²SCAN", "starting_structure": "a calculated one from the Open Quantum Materials Database"}, "ground_state": {"method": "r²SCAN", "program": "dft", "energy_above_hull_meV_per_atom": 14, "magnetic_order": "none"}, "notes_on_the_results": {"notes": ["The plasma frequency is 3.38 eV in the ab plane and 4.12 along c, with a root mean square of 3.64. On their own k-mesh, these sums have 0.66 states per eV and atom at the Fermi level.", "The resistivity times λ is 21.1 × 10⁻¹⁶ Ω m² in the ab plane and 14.2 along c, with a harmonic mean of 18.2.", "The remaining notes are on the crystal's structure and ground state.", "The crystal lies 14 meV per atom above another structure of this formula, one built by analogy with a form of Eu₃Au₂, in space group R-3."]}, "run_times": {"this_property": ["r²SCAN single point with band energies (10 atoms, 160 k-points, bands at 40 k-points): 19 s on 4 vCPUs (AMD EPYC).", "r²SCAN single point with band energies, 6 runs (10 atoms, 160 k-points): from 12 s (bands at 200 k-points) to 19 s (bands at 532 k-points) on 16 vCPUs (AMD EPYC), summing to 91 s.", "BoltzTraP2, band interpolation and Boltzmann transport, 4 runs (10 atoms, 5 bands): from 3 s (40 irreducible k-points) to 5 s (532 irreducible k-points) on 4 vCPUs (AMD EPYC), summing to 14 s.", "Together these used 26 vCPU-minutes."]}}